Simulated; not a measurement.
{"formula": "Fe2V3P6O24Te", "space_group": "P1", "property": "electric field gradients and quadrupole couplings", "method": {"name": "r²SCAN+U (U = 2.5 eV on Fe and 1 eV on V)", "program": "dft", "known_error": "In our tests on 74 crystals, none a known magnet or with a U, 83 quadrupole couplings lay typically 10% from the measured ones, but small ones can be far off, and in four salts with nearly degenerate d orbitals Fe's Mössbauer splittings were mostly 1.6 to 3 times too large."}, "notes": ["The gradients are for atoms at rest. Vzz is the tensor's principal value of largest size. A coupling is the size of eQVzz/h, for the isotope's tabulated quadrupole moment Q (Stone, IAEA, INDC(NDS)-0833, 2021). A site's number counts its element's sites in the structure's order.", "Spin–orbit coupling is left out, which can move the gradients at and beside Te. In our tests it moved some heavy elements' by next to nothing, and Bi's in Bi₂Se₃ by over half.", "The gradients are those of the magnetic state, whose order, uneven filling of the orbitals or slight distortion can give a site a gradient or an asymmetry that the structure's symmetry forbids. Where it makes a site's atoms differ, the largest is given. An NQR line leaves out the hyperfine field of that order, which would split it.", "The remaining notes are on the crystal's structure and ground state.", "In our tests on oxides, the gap in r²SCAN with a U missed measured ones by 0.5 eV on average, and was about as often too wide as too narrow.", "r²SCAN+U can choose the wrong magnetic order, or give one to a crystal that really has none.", "With a U, an order of the d orbitals can distort a crystal far more than it really does."], "caution": "Some of these results are doubtful; see the notes after them.", "structure": {"cell": {"a": 8.424, "b": 8.489, "c": 8.495, "alpha": 61.22, "beta": 61.69, "gamma": 61.45}, "sites": [["Fe", "1a", 0, 0, 0], ["Fe", "1a", 0.5001, 0.4968, 0.5061], ["V", "1a", 0.3526, 0.3571, 0.3559], ["V", "1a", 0.6481, 0.6493, 0.6476], ["V", "1a", 0.8607, 0.8618, 0.8611], ["P", "1a", 0.0502, 0.465, 0.7493], ["P", "1a", 0.2543, 0.9435, 0.558], ["P", "1a", 0.4608, 0.7492, 0.0476], ["P", "1a", 0.5544, 0.2539, 0.9394], ["P", "1a", 0.7506, 0.0487, 0.4608], ["P", "1a", 0.9379, 0.5537, 0.2562], ["O", "1a", 0.016, 0.6177, 0.815], ["O", "1a", 0.0539, 0.2673, 0.9157], ["O", "1a", 0.0967, 0.9389, 0.7502], ["O", "1a", 0.1036, 0.4833, 0.3244], ["O", "1a", 0.1904, 0.9432, 0.417], ["O", "1a", 0.2442, 0.4384, 0.5929], ["O", "1a", 0.2609, 0.9148, 0.0552], ["O", "1a", 0.3187, 0.1096, 0.4911], ["O", "1a", 0.4178, 0.7509, 0.5864], ["O", "1a", 0.4204, 0.1944, 0.9214], ["O", "1a", 0.4312, 0.5886, 0.2386], ["O", "1a", 0.4735, 0.3139, 0.1092], ["O", "1a", 0.5052, 0.6909, 0.8824], ["O", "1a", 0.5908, 0.4182, 0.7495], ["O", "1a", 0.5919, 0.2412, 0.4329], ["O", "1a", 0.6137, 0.8116, 0.0204], ["O", "1a", 0.6918, 0.886, 0.4981], ["O", "1a", 0.7443, 0.585, 0.416], ["O", "1a", 0.7488, 0.0941, 0.9418], ["O", "1a", 0.8144, 0.0133, 0.6167], ["O", "1a", 0.8881, 0.5087, 0.6841], ["O", "1a", 0.9178, 0.0589, 0.2632], ["O", "1a", 0.9356, 0.4105, 0.1969], ["O", "1a", 0.9416, 0.7437, 0.0939], ["Te", "1a", 0.1522, 0.153, 0.1485]], "relaxed_in": "r²SCAN+U (U = 2.5 eV on Fe and 1 eV on V)", "starting_structure": "a calculated one from the Materials Project"}, "values": {"sites": {"Fe1": {"Vzz_1e21_V_per_m2": 20.9, "asymmetry": 0.66}, "Fe2": {"Vzz_1e21_V_per_m2": 17.4, "asymmetry": 0.05}, "V1": {"Vzz_1e21_V_per_m2": -7.19, "asymmetry": 0.71, "Vzz_axis": "at 73° to its shortest bond (to O)", "isotope": "51V", "quadrupole_coupling_size_MHz": 9.05, "highest_NQR_line_MHz": 1.83}, "V2": {"Vzz_1e21_V_per_m2": -10.5, "asymmetry": 0.17, "Vzz_axis": "at 60° to its shortest bond (to O)", "isotope": "51V", "quadrupole_coupling_size_MHz": 13.2, "highest_NQR_line_MHz": 2.82}, "V3": {"Vzz_1e21_V_per_m2": 7.25, "asymmetry": 0.86, "Vzz_axis": "at 51° to its shortest bond (to O)", "isotope": "51V", "quadrupole_coupling_size_MHz": 9.11, "highest_NQR_line_MHz": 1.8}, "P1": {"Vzz_1e21_V_per_m2": 2.47, "asymmetry": 0.76}, "P2": {"Vzz_1e21_V_per_m2": 1.38, "asymmetry": 0.22}, "P3": {"Vzz_1e21_V_per_m2": 2.64, "asymmetry": 0.91}, "P4": {"Vzz_1e21_V_per_m2": 1.62, "asymmetry": 0.84}, "P5": {"Vzz_1e21_V_per_m2": 2.69, "asymmetry": 0.6}, "P6": {"Vzz_1e21_V_per_m2": 1.13, "asymmetry": 0.32}, "O1": {"Vzz_1e21_V_per_m2": 9.75, "asymmetry": 0.14, "isotope": "17O", "quadrupole_coupling_size_MHz": 6.03, "highest_NQR_line_MHz": 1.8}, "O2": {"Vzz_1e21_V_per_m2": 11.2, "asymmetry": 0.96, "isotope": "17O", "quadrupole_coupling_size_MHz": 6.94, "highest_NQR_line_MHz": 1.85}, "O3": {"Vzz_1e21_V_per_m2": 9.54, "asymmetry": 0.62, "isotope": "17O", "quadrupole_coupling_size_MHz": 5.9, "highest_NQR_line_MHz": 1.66}, "O4": {"Vzz_1e21_V_per_m2": 9.96, "asymmetry": 0.09, "isotope": "17O", "quadrupole_coupling_size_MHz": 6.17, "highest_NQR_line_MHz": 1.85}, "O5": {"Vzz_1e21_V_per_m2": 9.57, "asymmetry": 0.38, "isotope": "17O", "quadrupole_coupling_size_MHz": 5.93, "highest_NQR_line_MHz": 1.73}, "O6": {"Vzz_1e21_V_per_m2": 9.91, "asymmetry": 0.64, "isotope": "17O", "quadrupole_coupling_size_MHz": 6.13, "highest_NQR_line_MHz": 1.72}, "O7": {"Vzz_1e21_V_per_m2": -11.1, "asymmetry": 0.96, "isotope": "17O", "quadrupole_coupling_size_MHz": 6.85, "highest_NQR_line_MHz": 1.82}, "O8": {"Vzz_1e21_V_per_m2": 10.0, "asymmetry": 0.15, "isotope": "17O", "quadrupole_coupling_size_MHz": 6.2, "highest_NQR_line_MHz": 1.85}, "O9": {"Vzz_1e21_V_per_m2": 8.83, "asymmetry": 0.66, "isotope": "17O", "quadrupole_coupling_size_MHz": 5.47, "highest_NQR_line_MHz": 1.53}, "O10": {"Vzz_1e21_V_per_m2": 8.71, "asymmetry": 0.44, "isotope": "17O", "quadrupole_coupling_size_MHz": 5.39, "highest_NQR_line_MHz": 1.56}, "O11": {"Vzz_1e21_V_per_m2": 9.49, "asymmetry": 0.52, "isotope": "17O", "quadrupole_coupling_size_MHz": 5.88, "highest_NQR_line_MHz": 1.68}, "O12": {"Vzz_1e21_V_per_m2": 10.1, "asymmetry": 0.15, "isotope": "17O", "quadrupole_coupling_size_MHz": 6.25, "highest_NQR_line_MHz": 1.87}, "O13": {"Vzz_1e21_V_per_m2": 10.2, "asymmetry": 0.26, "isotope": "17O", "quadrupole_coupling_size_MHz": 6.32, "highest_NQR_line_MHz": 1.87}, "O14": {"Vzz_1e21_V_per_m2": 8.84, "asymmetry": 0.63, "isotope": "17O", "quadrupole_coupling_size_MHz": 5.47, "highest_NQR_line_MHz": 1.54}, "O15": {"Vzz_1e21_V_per_m2": 9.7, "asymmetry": 0.61, "isotope": "17O", "quadrupole_coupling_size_MHz": 6.0, "highest_NQR_line_MHz": 1.7}, "O16": {"Vzz_1e21_V_per_m2": 9.8, "asymmetry": 0.28, "isotope": "17O", "quadrupole_coupling_size_MHz": 6.07, "highest_NQR_line_MHz": 1.79}, "O17": {"Vzz_1e21_V_per_m2": 10.1, "asymmetry": 0.2, "isotope": "17O", "quadrupole_coupling_size_MHz": 6.25, "highest_NQR_line_MHz": 1.86}, "O18": {"Vzz_1e21_V_per_m2": 8.87, "asymmetry": 0.79, "isotope": "17O", "quadrupole_coupling_size_MHz": 5.49, "highest_NQR_line_MHz": 1.5}, "O19": {"Vzz_1e21_V_per_m2": 9.26, "asymmetry": 0.62, "isotope": "17O", "quadrupole_coupling_size_MHz": 5.74, "highest_NQR_line_MHz": 1.61}, "O20": {"Vzz_1e21_V_per_m2": 9.84, "asymmetry": 0.04, "isotope": "17O", "quadrupole_coupling_size_MHz": 6.09, "highest_NQR_line_MHz": 1.83}, "O21": {"Vzz_1e21_V_per_m2": 10.1, "asymmetry": 0.19, "isotope": "17O", "quadrupole_coupling_size_MHz": 6.26, "highest_NQR_line_MHz": 1.86}, "O22": {"Vzz_1e21_V_per_m2": 11.6, "asymmetry": 0.94, "isotope": "17O", "quadrupole_coupling_size_MHz": 7.19, "highest_NQR_line_MHz": 1.92}, "O23": {"Vzz_1e21_V_per_m2": 9.72, "asymmetry": 0.41, "isotope": "17O", "quadrupole_coupling_size_MHz": 6.02, "highest_NQR_line_MHz": 1.75}, "O24": {"Vzz_1e21_V_per_m2": 9.37, "asymmetry": 0.55, "isotope": "17O", "quadrupole_coupling_size_MHz": 5.8, "highest_NQR_line_MHz": 1.65}, "Te": {"Vzz_1e21_V_per_m2": -7.08, "asymmetry": 0.28}}}, "ground_state": {"method": "r²SCAN+U", "program": "dft", "energy_above_hull_meV_per_atom": 49, "magnetic_order": "antiferromagnetic", "kind_of_order_is_decided_in_this_method": false}, "notes_on_the_results": {"notes": ["By Löwdin's projections, V1's d orbitals hold 3.15 electrons, and dxy + dx²−y² − (dxz + dyz)/2 − dz² is −0.53, with z along the axis of Vzz; V2's d orbitals hold 3.06 electrons, and dxy + dx²−y² − (dxz + dyz)/2 − dz² is −0.61, with z along the axis of Vzz; V3's d orbitals hold 3.15 electrons, and dxy + dx²−y² − (dxz + dyz)/2 − dz² is +0.50, with z along the axis of Vzz. These counts move charge from anions to cations, so they compare only between sites with like neighbours, and to about 0.03 electron. A positive imbalance makes Vzz more positive, but uneven p orbitals, which aren't counted, often outweigh it.", "Where the asymmetry is near 1, Vzz's sign and axis say little.", "The remaining notes are on the crystal's structure and ground state.", "The crystal's relaxation began in space group R3 with 36 atoms in the primitive cell, and didn't keep that symmetry.", "The magnetic order is undecided, since the lowest states are too close to rank with confidence.", "The electrons with a U may settle in several states, and this is the lowest that a search found in this cell."]}, "run_times": {"this_property": ["r²SCAN+U single point with electric field gradients (72 atoms, 60 k-points, spin-polarised): 12 min on 16 vCPUs (AMD EPYC).", "r²SCAN+U single point (72 atoms, 60 k-points, spin-polarised): 23 min on 16 vCPUs (AMD EPYC).", "Together these used 9.1 vCPU-hours."]}}